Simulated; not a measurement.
{"formula": "Li2MgPuO4", "space_group": "I-4m2", "property": "relaxed structure and formation energy", "method": {"name": "r²SCAN+U (U = 1 eV on Pu)", "program": "dft", "known_error": "On 18 oxides and halides of Np and Pu in our tests, each left out of the fit of its elements' energies, it missed measured formation enthalpies by 0.04 eV per atom on average, but, partly against estimated enthalpies, it put some halides 0.05 to 0.27 too low."}, "notes": ["A learned potential took the relaxation's first steps, and DFT finished it. No distortion of lower symmetry was looked for, except any that an order of spins or orbitals brings, so the crystal may be unstable against one.", "The values with spin–orbit coupling rest on a further run, with no atom moved and the spins started along c. All the others leave it out.", "The hull is built from a list of measured and predicted phases of these elements, in the same method. Most of those were relaxed by a learned potential and then loosely by DFT, which in a few left the potential's cell as it was.", "The energies of the metals with a U, and of O₂, F₂ and Cl₂, each have a shift that is fitted to measured formation enthalpies.", "The density takes Pu's mass number as 244.", "A label such as Li1 counts that element's sites, in the structure's order.", "The formation energy is relative to bcc Li, hcp Mg, Pu's fitted energy and O₂'s fitted energy.", "Our list of phases has no other structure of this formula, so none was compared.", "The moments on plutonium are the spins alone, without the orbital moment, which opposes the spin and is usually as large or larger. The real moments on plutonium, and their order, may be quite different, or they may vanish.", "Plutonium has no stable isotope, so this crystal is radioactive.", "Its gap is called direct or indirect in the zone of the magnetic cell, which is twice as large as the crystal's primitive cell and folds its bands.", "The formation energy isn't corrected for spin–orbit coupling.", "In our tests on NpO₂ and PuO₂, the gap in r²SCAN+U was 0.9 to 1.4 eV too narrow (against the measured gaps in McCleskey et al., J. Appl. Phys. 113, 013515, 2013).", "With spin–orbit coupling a gap in r²SCAN+U is usually too narrow, so it needn't be nearer the real one than the gap without.", "r²SCAN+U can choose the wrong magnetic order, or give one to a crystal that really has none."], "caution": "Some of these results are doubtful; see the notes after them.", "structure": {"cell": {"a": 4.433, "c": 8.948}, "sites": [["Li", "2a", 0, 0, 0], ["Li", "2c", 0, 0.5, 0.25], ["Mg", "2b", 0, 0, 0.5], ["Pu", "2d", 0, 0.5, 0.75], ["O", "4e", 0, 0, 0.2674], ["O", "4f", 0, 0.5, 0.5059]], "relaxed_in": "r²SCAN+U (U = 1 eV on Pu)", "before_relaxation": {"source": "a calculated one from the Alexandria database", "space_group": "I-4m2", "cell": {"a": 4.431, "c": 9.092}, "sites": [["Li", "2a", 0, 0, 0], ["Li", "2c", 0, 0.5, 0.25], ["Mg", "2b", 0, 0, 0.5], ["Pu", "2d", 0, 0.5, 0.75], ["O", "4e", 0, 0, 0.2676], ["O", "4f", 0, 0.5, 0.5099]]}}, "values": {"formation_energy_eV_per_atom": -2.781, "energy_above_hull_meV_per_atom": 97, "band_gap_eV": 1.97, "gap_is_direct": false, "least_direct_gap_eV": 1.99, "density_g_per_cm3": 6.54, "volume_Å3_per_atom": 10.99, "magnetic_order": "antiferromagnetic", "kind_of_order_is_decided_in_this_method": true, "net_moment_μB_per_formula_unit": 0.0, "band_gap_with_spin_orbit_eV": 1.7, "dimensions_of_bonding": 3, "is_polar": false, "nearest_neighbours_Å": {"Mg–O": 2.08, "Pu–O": 2.18, "Li–O": 2.22}, "neighbours": {"Li1": "6 O (4 at 2.22 and 2 at 2.39 Å) [LiO₆ octahedron]", "Li2": "6 O (4 at 2.22 and 2 at 2.29 Å) [LiO₆ octahedron, angles 86 to 94°]", "Mg": "6 O (2 at 2.08 and 4 at 2.22 Å) [MgO₆ octahedron]", "Pu": "6 O (2 at 2.18 and 4 at 2.22 Å) [PuO₆ octahedron, angles 86 to 94°]", "O1": "1 Mg at 2.08 Å, 3 Li (2 at 2.22 and 1 at 2.39 Å) and 2 Pu at 2.22 Å", "O2": "1 Pu at 2.18 Å, 3 Li (2 at 2.22 and 1 at 2.29 Å) and 2 Mg at 2.22 Å"}, "shortest_distances_of_other_pairs_Å": {"Li–Mg": 3.13, "Li–Pu": 3.13, "Li–Li": 3.15, "Mg–Pu": 3.15}, "lowest_mixture_of_other_formulas": [{"formula": "Li2O", "space_group": "Fm-3m", "share_of_atoms": 0.375, "formation_energy_eV_per_atom": -2.031, "structure_is_from": "the Materials Project"}, {"formula": "PuO2", "space_group": "Fm-3m", "share_of_atoms": 0.375, "formation_energy_eV_per_atom": -3.613, "structure_is_from": "the Materials Project"}, {"formula": "MgO", "space_group": "Fm-3m", "share_of_atoms": 0.25, "formation_energy_eV_per_atom": -3.047, "structure_is_from": "the Materials Project"}], "energy_above_that_mixture_meV_per_atom": 97}, "notes_on_the_results": {"notes": ["Through its 6 O, Li1 shares edges with 4 Li, 4 Mg and 4 Pu, and corners with 4 Li (Li–O–Li 177°) and 2 Mg. Through its 6 O, Li2 shares edges with 4 Li, 4 Mg and 4 Pu, and corners with 4 Li (Li–O–Li 172°) and 2 Pu. Through its 6 O, Mg shares edges with 8 Li and 4 Pu, and corners with 2 Li and 4 Mg (Mg–O–Mg 177°). Through its 6 O, Pu shares edges with 8 Li and 4 Mg, and corners with 2 Li and 4 Pu (Pu–O–Pu 172°).", "An order of the f orbitals strains the crystal by up to 0.6% and shifts atoms by up to 0.02 Å, which is averaged out in the structure that is given.", "Occupations of the f shells' natural orbitals, out of 1 for each spin, with U = 1 eV on Pu: Pu, majority 0.99 × 4, 0.21, 0.15 × 2 and minority 0.14, 0.11 × 2, 0.05 × 2, 0.04, 0.01. These 5f orbitals are found without spin–orbit coupling, which would mix them, so the real states are combinations of them.", "The electrons with a U may settle in several states, and this is the lowest that a search found in this cell. The orbitals with a U have less symmetry than the starting structure, and the atoms were free to follow."]}, "run_times": {"relaxation_and_ground_state": ["The learned potential PET-OMat, first guess at the structure, which DFT may not use (8 atoms): 11 s on 4 vCPUs (AMD EPYC).", "r²SCAN+U single point, 12 runs (spin-polarised): from 18 s (8 atoms, 128 k-points) to 94 s (8 atoms, 5×5×5 k-mesh) on 4 vCPUs (Intel Xeon), summing to 11 min.", "r²SCAN+U single point, 3 runs (spin-polarised, light settings): from 15 s (16 atoms, 64 k-points) to 27 s (32 atoms, 32 k-points) on 16 vCPUs (Intel Xeon), summing to 58 s.", "r²SCAN+U search for the lowest filling of the orbitals, 3 runs (spin-polarised, light settings): from 34 s (16 atoms, 18 k-points) to 2.1 min (8 atoms, 32 k-points) on 4 vCPUs (Intel Xeon), summing to 4.3 min.", "r²SCAN+U relaxation (8 atoms, 128 k-points, spin-polarised, 9 steps): 3.7 min on 4 vCPUs (Intel Xeon).", "r²SCAN+U relaxation, 5 runs (spin-polarised): from 69 s (8 atoms, 432 k-points, 2 steps) to 4.0 min (8 atoms, 5×5×5 k-mesh, 15 steps) on 16 vCPUs (Intel Xeon), summing to 11 min.", "r²SCAN+U single point with band energies, 2 runs (16 atoms, 216 k-points, spin-polarised): 34 s (bands at 21 k-points) and 58 s (bands at 107 k-points) on 16 vCPUs (Intel Xeon).", "r²SCAN+U single point with band energies (16 atoms, 48 k-points, bands at 12 k-points, spin-polarised): 65 s on 4 vCPUs (Intel Xeon).", "r²SCAN+U+SOC single point with band energies, 2 runs (16 atoms, 48 k-points): 2.0 min (bands at 12 k-points) and 4.2 min (with a search for the band edges over many further k-points) on 16 vCPUs (Intel Xeon).", "Together these used 6.6 vCPU-hours."]}}